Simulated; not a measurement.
{"formula": "Sc3IrIn2", "space_group": "Cmmm", "property": "plasma frequency and Fermi velocity", "method": {"name": "r²SCAN", "program": "The DFT code and BoltzTraP2 26.3.1", "known_error": "In our tests on 28 metals, its plasma frequencies missed the measured ones by 13% in the median and were mostly too high, most of all in the magnets Fe and FeSn, at 1.7 and 2.6 times the measured."}, "notes": ["BoltzTraP2 interpolated the bands from 980 irreducible k-points. The sums over the Fermi surface are at 300 K, without spin–orbit coupling. The plasma frequency is Drude's, unscreened. All electrons are taken to have one mean free path λ, which isn't calculated. Correlations that make electrons heavier are left out."], "values": {"plasma_frequency_eV": 2.81, "rms_fermi_velocity_1e5_m_per_s": 3.61, "resistivity_times_mean_free_path_1e-16_ohm_m2": 23.8, "lowest_plasma_frequency_eV": 2.07, "highest_plasma_frequency_eV": 3.31, "resistivity_times_mean_free_path_along_best_axis_1e-16_ohm_m2": 17.2, "resistivity_times_mean_free_path_along_worst_axis_1e-16_ohm_m2": 44.0}, "structure": {"cell": {"a": 4.805, "b": 14.649, "c": 6.943}, "sites": [["Sc", "4k", 0, 0, 0.2384], ["Sc", "8n", 0, 0.3239, 0.2177], ["Ir", "4i", 0, 0.1478, 0], ["In", "2b", 0.5, 0, 0], ["In", "2c", 0.5, 0, 0.5], ["In", "4j", 0, 0.1645, 0.5]], "relaxed_in": "r²SCAN", "starting_structure": "a calculated one from the Alexandria database"}, "ground_state": {"method": "r²SCAN", "program": "dft", "energy_above_hull_meV_per_atom": 52, "magnetic_order": "none"}, "notes_on_the_results": {"notes": ["The plasma frequency is 3.31 eV along a, 2.90 along b and 2.07 along c, with a root mean square of 2.81. On their own k-mesh, these sums have 0.47 states per eV and atom at the Fermi level.", "The resistivity times λ is 17.2 × 10⁻¹⁶ Ω m² along a, 22.1 along b and 44.0 along c, with a harmonic mean of 23.8."]}, "run_times": {"this_property": ["r²SCAN single point with band energies, 7 runs (12 atoms, 192 k-points): from 10 s (bands at 70 k-points) to 28 s (bands at 980 k-points) on 16 vCPUs (AMD EPYC), summing to 2.1 min.", "BoltzTraP2, band interpolation and Boltzmann transport, 4 runs (12 atoms, 6 bands): from 2 s (70 irreducible k-points) to 6 s (980 irreducible k-points) on 4 vCPUs (AMD EPYC), summing to 14 s.", "Together these used 35 vCPU-minutes."]}}